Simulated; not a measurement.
{"material": "amorphous Al₀.₅B₀.₅O₀.₃₃N₀.₇₈ on 4H-SiC", "family": "amorphous insulators on GaN and silicon carbide", "design": {"channel": "4H-SiC", "host": "B", "guest": "Al", "share": 0.5, "nitrogen": 0.7}, "what": "one cell of amorphous Al₀.₅B₀.₅O₀.₃₃N₀.₇₈", "formula": "Al33B33N52O21", "method": "Quenched from the melt with the learned potential PET-MAD, which also gave the vibrations, and relaxed with its cell in r²SCAN (our DFT code). The gap with vibrations is from one snapshot, so its difference from the gap at rest is noisy. A gap is at Γ. It passes over one filled level for every 20 anions, and up to as many empty ones that are spread over fewer than ten atoms. The optical permittivity is from r²SCAN in VASP.", "check_against_measurements": {"summary": "Barriers for holes were compared with 18 photoemission values from three groups, mostly of simple oxides on GaN. A change of insulator within one group's values was 0.63 eV off, against 1.03 eV for predicting no change, but among the metal oxides alone it was hardly better than predicting no change. Barriers for electrons failed the same check (1.6 eV off, no better than no change), and oxynitrides, the interface's own dipole and the other properties are unchecked.", "properties": {"barrier for holes": {"bar": "missed, with an error in a change of 0.63 eV, where 0.5 was allowed and predicting no change gives 1.03", "least_change_taken_as_resolved": "0.65 eV"}}, "failed": {"barrier for electrons": "an error in a change of 1.63 eV, against a bar of 0.50 and 1.60 for predicting no change"}}, "known_limit": "Against 12 measured cases on GaN and SiC, ten of this method's conduction edges were within about 0.8 eV, as often high as low. MgO's was about 3 eV too low, and that of an oxide of Al and Ti 1.5 eV too high. So a change in the barrier for electrons between insulators was no better than predicting none.", "caveats": ["By our own rule, a cell is partly crystallised if its cations' strongest Bragg peak is over half a perfect crystal's. Glassy ones have 0.15 to 0.4 of it, and some lie between.", "The hybrid's gaps of these glasses can miss those of real films by about 2 eV either way. Silica's is 9.9 eV against a measured 8.9 (Afanas'ev and Stesmans, 2000), and MgO's barriers on GaN are 2.3 eV for holes and 0.1 for electrons, against a measured 1.2 and 2.8 (Supardan and colleagues, 2019)."], "quench_ps": 13.8, "partly_crystallised": false, "density_g_cm3": 2.405, "optical_permittivity_zz": 3.266, "gap_ev": {"r2scan": 3.268, "hse06": 4.147, "dielectric_dependent_pbe0": 5.357, "dielectric_dependent_pbe0_with_vibrations": 5.275}, "cations": {"Al": {"anions_around": 4.152, "median_bond_angstrom": 1.857}, "B": {"anions_around": 2.788, "median_bond_angstrom": 1.432}}, "largest_force_left_ev_angstrom": 0.027, "structure_from_learned_potential": {"lattice_angstrom": [[11.713, 0.0, 0.0], [0.0, 11.713, 0.0], [0.0, 0.0, 11.713]], "sites_fractional": [["N", 0.0118, 0.4226, 0.3728], ["Al", 0.1396, 0.4323, 0.0356], ["O", 0.7258, 0.2497, 0.6487], ["N", 0.3585, 0.3527, 0.6496], ["Al", 0.2779, 0.7881, 0.7374], ["N", 0.2542, 0.0332, 0.9048], ["Al", 0.8971, 0.5197, 0.8884], ["Al", 0.9484, 0.2802, 0.3243], ["B", 0.248, 0.334, 0.7038], ["O", 0.2205, 0.3333, 0.1451], ["B", 0.9954, 0.4304, 0.485], ["N", 0.6383, 0.5405, 0.784], ["N", 0.2755, 0.9698, 0.5441], ["N", 0.4359, 0.5098, 0.79], ["B", 0.9637, 0.1665, 0.5516], ["N", 0.5638, 0.2554, 0.8641], ["Al", 0.8259, 0.6495, 0.384], ["B", 0.6019, 0.9637, 0.0338], ["B", 0.0358, 0.3891, 0.8811], ["N", 0.8115, 0.171, 0.8303], ["Al", 0.3383, 0.8301, 0.4899], ["N", 0.4654, 0.0395, 0.5746], ["Al", 0.1051, 0.9638, 0.8497], ["O", 0.7651, 0.5565, 0.6176], ["B", 0.952, 0.3548, 0.688], ["N", 0.2897, 0.6352, 0.229], ["B", 0.5574, 0.797, 0.9287], ["N", 0.0916, 0.7028, 0.3172], ["Al", 0.8092, 0.6565, 0.1147], ["N", 0.2718, 0.8019, 0.3559], ["N", 0.7183, 0.9644, 0.4915], ["N", 0.8178, 0.3199, 0.2515], ["Al", 0.8127, 0.7399, 0.8868], ["B", 0.4656, 0.7119, 0.5767], ["N", 0.4948, 0.5823, 0.2595], ["B", 0.7451, 0.5768, 0.7306], ["B", 0.7065, 0.4494, 0.0407], ["Al", 0.5589, 0.4112, 0.8459], ["Al", 0.5692, 0.9373, 0.5306], ["B", 0.5301, 0.5625, 0.7212], ["Al", 0.935, 0.5929, 0.6357], ["B", 0.0666, 0.7766, 0.6819], ["N", 0.8721, 0.5851, 0.2445], ["Al", 0.6953, 0.1923, 0.94], ["Al", 0.767, 0.4647, 0.2795], ["B", 0.2916, 0.2969, 0.3754], ["N", 0.934, 0.2289, 0.6618], ["O", 0.7154, 0.546, 0.4023], ["O", 0.5254, 0.9053, 0.9558], ["N", 0.8425, 0.8028, 0.3934], ["N", 0.3452, 0.3955, 0.4005], ["Al", 0.2772, 0.0207, 0.068], ["O", 0.3414, 0.7262, 0.611], ["O", 0.4001, 0.0049, 0.3221], ["N", 0.6671, 0.7604, 0.898], ["Al", 0.1144, 0.9504, 0.5632], ["N", 0.4641, 0.364, 0.1587], ["Al", 0.4214, 0.4488, 0.2795], ["B", 0.8998, 0.9973, 0.2489], ["Al", 0.4435, 0.3398, 0.523], ["Al", 0.1708, 0.2105, 0.2162], ["Al", 0.3592, 0.0869, 0.4497], ["N", 0.846, 0.6289, 0.7807], ["B", 0.2161, 0.7036, 0.3073], ["O", 0.2035, 0.2312, 0.7334], ["O", 0.9103, 0.1833, 0.4476], ["O", 0.4844, 0.6946, 0.9408], ["N", 0.0508, 0.5131, 0.926], ["B", 0.3726, 0.9845, 0.6261], ["O", 0.2341, 0.9105, 0.1663], ["B", 0.5665, 0.1821, 0.383], ["N", 0.5297, 0.6143, 0.6111], ["Al", 0.6299, 0.6111, 0.9399], ["B", 0.8125, 0.2124, 0.7171], ["N", 0.78, 0.5459, 0.9963], ["N", 0.8957, 0.7542, 0.0183], ["N", 0.049, 0.917, 0.9853], ["B", 0.3455, 0.4515, 0.724], ["N", 0.9711, 0.4355, 0.5971], ["Al", 0.0269, 0.5614, 0.274], ["O", 0.0262, 0.2048, 0.2302], ["B", 0.7897, 0.3064, 0.1418], ["N", 0.0648, 0.659, 0.7008], ["N", 0.667, 0.2057, 0.4494], ["N", 0.5616, 0.1256, 0.2734], ["O", 0.2621, 0.6765, 0.841], ["O", 0.9386, 0.6351, 0.4866], ["N", 0.8038, 0.0521, 0.2742], ["N", 0.5774, 0.4649, 0.9934], ["O", 0.1243, 0.5309, 0.1575], ["N", 0.226, 0.4503, 0.7511], ["B", 0.9761, 0.8344, 0.0086], ["N", 0.3704, 0.927, 0.7426], ["B", 0.5533, 0.4251, 0.1107], ["N", 0.0168, 0.0917, 0.8175], ["Al", 0.7735, 0.1002, 0.4193], ["Al", 0.2067, 0.2094, 0.8831], ["B", 0.3261, 0.9868, 0.8273], ["N", 0.4595, 0.778, 0.1929], ["N", 0.1402, 0.8662, 0.7311], ["N", 0.9391, 0.3909, 0.8024], ["N", 0.654, 0.6914, 0.1571], ["Al", 0.6733, 0.05, 0.1841], ["N", 0.5916, 0.3791, 0.549], ["N", 0.0418, 0.0861, 0.5941], ["O", 0.9185, 0.1179, 0.0023], ["O", 0.1645, 0.1125, 0.0975], ["N", 0.2921, 0.5151, 0.0349], ["B", 0.7778, 0.8794, 0.443], ["Al", 0.3574, 0.8765, 0.2486], ["N", 0.6543, 0.476, 0.172], ["Al", 0.9989, 0.7762, 0.4433], ["O", 0.4053, 0.0666, 0.1321], ["B", 0.4574, 0.0731, 0.2361], ["N", 0.7465, 0.3217, 0.0372], ["Al", 0.1435, 0.5734, 0.8049], ["Al", 0.368, 0.5983, 0.9167], ["Al", 0.023, 0.05, 0.0844], ["N", 0.9966, 0.9554, 0.2092], ["N", 0.3511, 0.2568, 0.9405], ["N", 0.496, 0.804, 0.5045], ["B", 0.2407, 0.5658, 0.1408], ["Al", 0.1209, 0.8783, 0.2777], ["B", 0.4168, 0.6697, 0.2278], ["N", 0.6226, 0.9066, 0.1427], ["Al", 0.3452, 0.3559, 0.0638], ["N", 0.2496, 0.1925, 0.3561], ["B", 0.6014, 0.5902, 0.1991], ["B", 0.4573, 0.2426, 0.9014], ["B", 0.0139, 0.1324, 0.7051], ["N", 0.1053, 0.3111, 0.9404], ["Al", 0.6407, 0.523, 0.5353], ["B", 0.9156, 0.1291, 0.8867], ["O", 0.0083, 0.827, 0.5895], ["B", 0.6634, 0.2787, 0.5492], ["B", 0.5811, 0.7955, 0.1676], ["O", 0.4614, 0.2091, 0.4373], ["O", 0.0751, 0.9118, 0.4181], ["N", 0.6539, 0.0738, 0.0282]]}, "structure_after_r2scan": {"lattice_angstrom": [[11.792, 0.01, 0.077], [0.01, 11.636, 0.042], [0.077, 0.042, 11.631]], "sites_fractional": [["N", 0.0126, 0.4179, 0.3674], ["Al", 0.1405, 0.4322, 0.0355], ["O", 0.7242, 0.2429, 0.6448], ["N", 0.3615, 0.354, 0.6514], ["Al", 0.2779, 0.7881, 0.7371], ["N", 0.2531, 0.0334, 0.9049], ["Al", 0.8983, 0.5229, 0.8887], ["Al", 0.9481, 0.2753, 0.3194], ["B", 0.2511, 0.3353, 0.7061], ["O", 0.2198, 0.3335, 0.1469], ["B", 0.997, 0.4278, 0.4807], ["N", 0.639, 0.5441, 0.7844], ["N", 0.2757, 0.9695, 0.5446], ["N", 0.4371, 0.5136, 0.7889], ["B", 0.9621, 0.1653, 0.5497], ["N", 0.5629, 0.2597, 0.8606], ["Al", 0.829, 0.6491, 0.3839], ["B", 0.5973, 0.9659, 0.0316], ["B", 0.0358, 0.3886, 0.8829], ["N", 0.8089, 0.1697, 0.8307], ["Al", 0.3409, 0.8308, 0.4897], ["N", 0.464, 0.041, 0.5757], ["Al", 0.1043, 0.9645, 0.8507], ["O", 0.768, 0.5513, 0.6179], ["B", 0.9527, 0.3526, 0.6872], ["N", 0.2942, 0.6272, 0.2323], ["B", 0.5559, 0.8006, 0.9251], ["N", 0.0944, 0.7009, 0.3167], ["Al", 0.809, 0.6599, 0.1141], ["N", 0.2751, 0.796, 0.3582], ["N", 0.7204, 0.9642, 0.4957], ["N", 0.8219, 0.3199, 0.2446], ["Al", 0.8102, 0.7445, 0.885], ["B", 0.469, 0.7128, 0.5755], ["N", 0.4984, 0.5843, 0.2681], ["B", 0.7464, 0.578, 0.7302], ["B", 0.7051, 0.4533, 0.042], ["Al", 0.5578, 0.4152, 0.8472], ["Al", 0.5696, 0.9409, 0.5311], ["B", 0.5322, 0.5653, 0.7207], ["Al", 0.9378, 0.5893, 0.6356], ["B", 0.0672, 0.7748, 0.6829], ["N", 0.874, 0.586, 0.2422], ["Al", 0.6913, 0.1957, 0.9379], ["Al", 0.7696, 0.4642, 0.2771], ["B", 0.2891, 0.2986, 0.3796], ["N", 0.9298, 0.2272, 0.6609], ["O", 0.7209, 0.5432, 0.4026], ["O", 0.5215, 0.9089, 0.9531], ["N", 0.8452, 0.8035, 0.3943], ["N", 0.341, 0.3978, 0.406], ["Al", 0.2767, 0.017, 0.0678], ["O", 0.3446, 0.7252, 0.6116], ["O", 0.3986, 0.0015, 0.325], ["N", 0.6653, 0.7653, 0.8943], ["Al", 0.1156, 0.9499, 0.5622], ["N", 0.4605, 0.3692, 0.1635], ["Al", 0.4137, 0.4563, 0.283], ["B", 0.8948, 0.9907, 0.2473], ["Al", 0.4444, 0.3404, 0.5227], ["Al", 0.1721, 0.2091, 0.2183], ["Al", 0.3581, 0.0875, 0.4508], ["N", 0.8458, 0.6324, 0.7785], ["B", 0.219, 0.6993, 0.3104], ["O", 0.2066, 0.2313, 0.7348], ["O", 0.9081, 0.1811, 0.4454], ["O", 0.4842, 0.6971, 0.9385], ["N", 0.0498, 0.5133, 0.9289], ["B", 0.3715, 0.9851, 0.6268], ["O", 0.2327, 0.9052, 0.1663], ["B", 0.5642, 0.1809, 0.3806], ["N", 0.5342, 0.615, 0.6085], ["Al", 0.629, 0.6147, 0.941], ["B", 0.8094, 0.2098, 0.716], ["N", 0.779, 0.5499, 0.9957], ["N", 0.8914, 0.7615, 0.0166], ["N", 0.0507, 0.921, 0.9901], ["B", 0.3477, 0.4534, 0.7249], ["N", 0.9747, 0.431, 0.5941], ["Al", 0.0274, 0.5607, 0.2728], ["O", 0.0264, 0.1952, 0.2263], ["B", 0.7918, 0.3057, 0.1351], ["N", 0.0662, 0.6561, 0.7005], ["N", 0.664, 0.2044, 0.4455], ["N", 0.5595, 0.1217, 0.2724], ["O", 0.2613, 0.6776, 0.843], ["O", 0.9414, 0.633, 0.4854], ["N", 0.8008, 0.0507, 0.2708], ["N", 0.5762, 0.4672, 0.9959], ["O", 0.1268, 0.5319, 0.1576], ["N", 0.2293, 0.4523, 0.7541], ["B", 0.9735, 0.8416, 0.0121], ["N", 0.3696, 0.9258, 0.7433], ["B", 0.5517, 0.4269, 0.1142], ["N", 0.0117, 0.089, 0.8162], ["Al", 0.7715, 0.0992, 0.4172], ["Al", 0.2095, 0.2103, 0.8852], ["B", 0.3262, 0.9862, 0.8286], ["N", 0.459, 0.7769, 0.19], ["N", 0.1399, 0.865, 0.7317], ["N", 0.9424, 0.3937, 0.801], ["N", 0.6548, 0.6925, 0.1596], ["Al", 0.6717, 0.0491, 0.1805], ["N", 0.5919, 0.3776, 0.5498], ["N", 0.0408, 0.0859, 0.5919], ["O", 0.9188, 0.1229, 0.005], ["O", 0.1686, 0.1119, 0.0999], ["N", 0.2924, 0.5153, 0.0338], ["B", 0.7796, 0.8784, 0.4468], ["Al", 0.3562, 0.8749, 0.248], ["N", 0.6542, 0.4759, 0.1736], ["Al", 0.0011, 0.7757, 0.4447], ["O", 0.404, 0.059, 0.1332], ["B", 0.4564, 0.0686, 0.2368], ["N", 0.7442, 0.3249, 0.033], ["Al", 0.1443, 0.5735, 0.8074], ["Al", 0.3685, 0.6005, 0.9161], ["Al", 0.0232, 0.0604, 0.0923], ["N", 0.9931, 0.9505, 0.2093], ["N", 0.3522, 0.2574, 0.9424], ["N", 0.4979, 0.8071, 0.504], ["B", 0.2427, 0.5643, 0.1407], ["Al", 0.1179, 0.8734, 0.2737], ["B", 0.4198, 0.6683, 0.2306], ["N", 0.6208, 0.9067, 0.1394], ["Al", 0.3455, 0.3566, 0.0662], ["N", 0.2479, 0.1935, 0.3592], ["B", 0.6035, 0.591, 0.2047], ["B", 0.4574, 0.2444, 0.9002], ["B", 0.0089, 0.1297, 0.7036], ["N", 0.1053, 0.31, 0.9418], ["Al", 0.6444, 0.5209, 0.535], ["B", 0.9133, 0.1295, 0.888], ["O", 0.0087, 0.8264, 0.5905], ["B", 0.6611, 0.2753, 0.5473], ["B", 0.5799, 0.7953, 0.167], ["O", 0.4599, 0.2101, 0.4356], ["O", 0.079, 0.9102, 0.4165], ["N", 0.648, 0.0767, 0.0255]]}, "run_times": ["r²SCAN and HSE06 on the channel's crystal in our DFT code (8 atoms): 8 s on 16 vCPUs (Intel Xeon).", "melt, quench and vibrations of the glass with PET-MAD, 6 runs (139 atoms): 1,760 to 4,435 s each on 4 vCPUs (AMD EPYC, Intel Xeon).", "r²SCAN relaxation of the glass in our DFT code, 6 runs (139 atoms): 171 to 433 s each on 16 vCPUs (AMD EPYC, Intel Xeon).", "levels of the glass in our DFT code, once with HSE06 and twice with dielectric-dependent PBE0, 6 runs (139 atoms): 123 to 656 s each on 16 vCPUs (AMD EPYC, Intel Xeon).", "melt and quench of the insulator on the channel with PET-MAD, 10 runs (312 atoms): 1,480 to 2,360 s each on 16 vCPUs (AMD EPYC).", "r²SCAN relaxation of the stack in our DFT code, 10 runs (408 atoms): 202 to 533 s each on 16 vCPUs (AMD EPYC, Intel Xeon)."]}